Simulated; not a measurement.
{"formula": "C12H12DyNaO12", "space_group": "C222_1", "property": "electronic permittivity and Born charges", "method": {"name": "HSE06 perturbation theory, with the ions held, on the structure from r²SCAN+rVV10", "program": "our DFT code", "known_error": "In our tests of HSE06 on 19 crystals without moments, the electronic permittivity was typically 2% from the measured one, and at worst 35% too low, but no tested crystal was molecular or hydrogen-bonded or had 4f in the core."}, "notes": ["The indices and the reflectance, at normal incidence, hold well below the gap and above the vibrations, and the polarisability is by Clausius and Mossotti's relation. A single permittivity is a mean over directions, and the single index and the reflectance follow from the mean electronic permittivity. The principal indices are listed lowest first, and the birefringence is their spread.", "Tensors have x along a and y in the plane of a and b, and a Born tensor is that of the atom at its site's listed position, with a row for each direction of the field. An element's sites are numbered in the structure's order.", "The structure's stability wasn't tested in HSE06.", "The remaining notes are on the crystal's structure and ground state.", "Dy is calculated as trivalent, with its 4f electrons held in the core, so their moment and levels are left out. Its PAW file is pslibrary's, regenerated with an added f projector that was set by agreement with VASP.", "The gap in r²SCAN+rVV10 is usually too narrow, but the 4f levels that are left out, above all Pr's and Tb's, can really lie inside a wide gap, and make the real one narrower still."], "structure": {"cell": {"a": 6.783, "b": 30.281, "c": 7.385}, "sites": [["Na", "4b", 0, 0.1418, 0.25], ["Dy", "4b", 0, 0.6955, 0.25], ["H", "8c", 0.1106, 0.3497, 0.3838], ["H", "8c", 0.1082, 0.0985, 0.9119], ["H", "8c", 0.1201, 0.1037, 0.5958], ["H", "8c", 0.1846, 0.0305, 0.7618], ["H", "8c", 0.1845, 0.0516, 0.2425], ["H", "8c", 0.223, 0.2914, 0.2285], ["C", "4b", 0, 0.4153, 0.25], ["C", "4b", 0, 0.4645, 0.25], ["C", "4b", 0, 0.5563, 0.25], ["C", "4b", 0, 0.6052, 0.25], ["C", "8c", 0.0917, 0.2866, 0.3122], ["C", "8c", 0.1085, 0.2432, 0.4128], ["C", "8c", 0.1785, 0.4667, 0.7453], ["C", "8c", 0.178, 0.4877, 0.2564], ["O", "8c", 0.0096, 0.1007, 0.5138], ["O", "8c", 0.043, 0.2419, 0.5709], ["O", "8c", 0.0773, 0.3207, 0.4437], ["O", "8c", 0.1595, 0.395, 0.284], ["O", "8c", 0.1617, 0.3737, 0.7545], ["O", "8c", 0.1835, 0.2105, 0.3315]], "relaxed_in": "r²SCAN+rVV10", "starting_structure": "a measured one from the Crystallography Open Database"}, "values": {"electronic_permittivity": 2.53, "refractive_index": 1.59, "principal_refractive_indices": [1.513, 1.563, 1.693], "birefringence": 0.18, "reflectance_below_the_gap": 0.052, "electronic_polarisability_Å3_per_formula_unit": 30.6, "electronic_permittivity_tensor": [[2.44, 0, 0], [0, 2.87, 0], [0, 0, 2.29]], "born_charges_e": [{"site": "Na", "mean": 1.23, "tensor": [[1.33, 0, 0], [0, 1.33, 0], [0.04, 0, 1.02]]}, {"site": "Dy", "mean": 3.97, "tensor": [[3.41, 0, -0.03], [0, 4.35, 0], [-0.16, 0, 4.14]]}, {"site": "H1", "mean": 0.84, "tensor": [[0.28, -0.01, 0.03], [0.29, 1.76, -0.69], [-0.05, -0.48, 0.48]]}, {"site": "H2", "mean": 0.56, "tensor": [[0.92, -0.05, -0.23], [-0.07, 0.36, 0.03], [-0.21, 0.01, 0.39]]}, {"site": "H3", "mean": 0.48, "tensor": [[0.68, -0.04, 0.18], [-0.06, 0.37, -0.05], [0.12, -0.02, 0.38]]}, {"site": "H4", "mean": 0.1, "tensor": [[0.04, 0.07, 0.02], [0.07, 0.09, 0.01], [0.01, 0, 0.16]]}, {"site": "H5", "mean": 0.14, "tensor": [[0.11, 0.03, -0.01], [0.04, 0.12, 0.01], [-0.01, 0, 0.2]]}, {"site": "H6", "mean": 0.1, "tensor": [[0.15, -0.07, -0.06], [-0.07, 0.06, -0.06], [-0.07, 0.03, 0.09]]}, {"site": "C1", "mean": 1.91, "tensor": [[2.32, 0, 0.49], [0, 2.88, 0], [0.67, 0, 0.51]]}, {"site": "C2", "mean": -0.28, "tensor": [[0.03, 0, -0.03], [0, -0.85, 0], [-0.03, 0, -0.01]]}, {"site": "C3", "mean": -0.34, "tensor": [[0.03, 0, 0], [0, -0.97, 0], [0.02, 0, -0.07]]}, {"site": "C4", "mean": 1.87, "tensor": [[1.94, 0, -0.05], [0, 3.27, 0], [-0.01, 0, 0.39]]}, {"site": "C5", "mean": 0.42, "tensor": [[0.27, 0.05, 0.12], [0.24, 0.56, 0.87], [0.06, 0.69, 0.43]]}, {"site": "C6", "mean": 1.87, "tensor": [[1.09, -1.0, -0.89], [-0.71, 1.91, 0.57], [-0.89, 0.19, 2.62]]}, {"site": "C7", "mean": -0.06, "tensor": [[-0.03, -0.31, 0], [0.07, -0.02, 0], [0.01, 0.01, -0.12]]}, {"site": "C8", "mean": -0.06, "tensor": [[-0.01, -0.33, 0.02], [0, -0.09, 0.04], [0, -0.03, -0.1]]}, {"site": "O1", "mean": -0.98, "tensor": [[-1.32, -0.01, 0.04], [0, -0.85, 0.07], [0.04, 0.07, -0.76]]}, {"site": "O2", "mean": -1.51, "tensor": [[-1.0, 0.28, 0.6], [0.29, -1.13, -0.56], [0.52, -0.19, -2.39]]}, {"site": "O3", "mean": -1.36, "tensor": [[-0.57, 0.03, -0.03], [-0.18, -1.99, -0.05], [0.11, -0.08, -1.53]]}, {"site": "O4", "mean": -1.58, "tensor": [[-1.92, 0.63, -0.25], [0.47, -1.99, 0.4], [-0.33, 0.35, -0.84]]}, {"site": "O5", "mean": -1.46, "tensor": [[-1.48, 0.46, -0.05], [0.4, -2.28, 0.02], [-0.01, 0.01, -0.61]]}, {"site": "O6", "mean": -1.67, "tensor": [[-1.73, 1.0, 0.5], [0.83, -1.89, -0.52], [0.61, -0.74, -1.39]]}]}, "ground_state": {"method": "r²SCAN+rVV10", "program": "our DFT code", "energy_above_hull_meV_per_atom": 133, "magnetic_order_without_4f_moments": "none"}, "notes_on_the_results": {"notes": ["Light that passes straight through the layers has indices of 1.513 and 1.563, which differ by 0.050."]}, "run_times": {"this_property": ["Our DFT code, HSE06 single point (76 atoms, 6 k-points): 3.5 min on 16 vCPUs (AMD EPYC).", "Our DFT code, HSE06 DFPT permittivity and Born charges with their ground state (76 atoms, 6 k-points): 9.8 min on 32 vCPUs (AMD EPYC).", "Together these used 6.2 vCPU-hours."]}}